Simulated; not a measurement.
{"material": "amorphous Nb₀.₇La₀.₃O₂.₂ on AlGaAs₂", "family": "amorphous insulators on silicon, germanium and other cubic channels", "design": {"channel": "AlGaAs2", "host": "Nb", "guest": "La", "share": 0.3, "nitrogen": 0}, "what": "one periodic stack of amorphous Nb₀.₇La₀.₃O₂.₂ and AlGaAs₂(001), with two interfaces", "formula": "Al24Ga24La12Nb28As40O100", "method": "A stack is periodic, with two abrupt interfaces on AlGaAs₂(001), and has no native oxide, interlayer, hydrogen or fixed charge. Both of the channel's faces end in Al and Ga. The insulator has just enough extra anions to take the electrons of the faces' cut bonds. The channel is an unstrained, ordered cell of eight atoms, and not a random alloy. The insulator was melted and quenched between the faces by the learned potential PET-MAD, with every mass set to 25 u, under restraints that keep the channel whole, its back bonds free of anions, the anions apart and the film unpolarised. Then r²SCAN relaxed it for up to about eight steps at one k-point, with the channel's inner planes held, and lined up the two sides by the potentials at their atoms. The insulator's edges are medians over 6 cells of the glass alone, which PET-MAD quenched and r²SCAN relaxed. They are from PBE0 with 1/ε∞ of exact exchange, in one snapshot of PET-MAD's zero-point and 300 K vibrations. The channel's edges are HSE06's at r²SCAN's lattice, with the valence edge raised as spin–orbit coupling raises r²SCAN's. The code is our DFT code, but for the channel's lattice and spin–orbit shift and the glass's ε∞, which are VASP's.", "check_against_measurements": {"summary": "This method failed its check, against internal photoemission from one group on 12 channels and photoemission from seven groups on silicon. Between channels, a change in the insulator's conduction edge over the channel's valence edge was 0.68 eV off (root mean square), where 0.5 was allowed and predicting no change gives 0.70. A change of insulator was 0.69 eV off for electrons, against 0.64, and 0.87 for holes, against 0.92. Without silica, both were about twice as far off as predicting no change. Against internal photoemission, the conduction edges of insulators other than silica lay 0.5 eV too low on silicon, on average, and 0.5 eV too high on germanium. Barriers for holes were 0.7 eV too high on average, and Al₂O₃'s and HfO₂'s on silicon 0.9 to 2.3 eV too high. Nine of the alloy channels weren't compared, SiGe among them. The channel's gap, which the barrier for electrons subtracts, is unchecked, as are the density, the permittivity and the bonds.", "properties": {}}, "caveats": ["The potential feels no long-range field, and it sets where the ions near the interface end up, and so the interface's dipole. Melting eight pairs again in r²SCAN moved their mean barriers by up to 0.7 eV, and the standard errors leave that out.", "A stack has a gap if r²SCAN gives it over 0.3 eV at its one k-point. The others are averaged in, and the mean is unsound if they are the majority.", "By our own rule, a cell is partly crystallised if its cations' strongest Bragg peak is over half a perfect crystal's. Glassy ones have 0.15 to 0.4 of it, and some lie between.", "The hybrid's gaps of these glasses can miss those of real films by about 2 eV either way. Silica's is 9.9 eV against a measured 8.9 (Afanas'ev and Stesmans, 2000)."], "this_stack": {"electron_barrier_ev": 0.051, "hole_barrier_ev": 3.616, "r2scan_gap_at_one_k_point_ev": 1.121}, "mean_of_all_stacks": {"electron_barrier_ev": 0.365, "hole_barrier_ev": 3.302, "percent_with_a_gap": 100.0}, "partly_crystallised": false, "strongest_bragg_peak_of_the_cations": 0.216, "mean_atom_of_the_channel_faces": {"bonds_to_insulator_anions": 2.125, "bonds_to_insulator_cations": 0.125, "bonds_along_the_face": 0.0, "share_with_under_four_bonds": 0.0}, "largest_force_left_ev_angstrom": 0.075, "quench_ps": 13.8, "structure_from_learned_potential": {"lattice_angstrom": [[11.347, 0.0, 0.0], [0.0, 11.347, 0.0], [0.0, 0.0, 33.276]], "sites_fractional": [["Al", 0.9772, 0.9593, 0.4379], ["Ga", 0.2674, 0.2796, 0.4221], ["Al", 0.0309, 0.5472, 0.4318], ["Ga", 0.2451, 0.7299, 0.4188], ["Al", 0.5221, 0.0552, 0.4254], ["Ga", 0.7386, 0.2387, 0.4221], ["Al", 0.4879, 0.4648, 0.4226], ["Ga", 0.7369, 0.7889, 0.4263], ["As", 0.1164, 0.3886, 0.3862], ["As", 0.3697, 0.1328, 0.3817], ["As", 0.1194, 0.876, 0.3864], ["As", 0.3837, 0.6129, 0.3809], ["As", 0.6302, 0.372, 0.3788], ["As", 0.8879, 0.1163, 0.3894], ["As", 0.612, 0.8961, 0.3819], ["As", 0.8659, 0.6347, 0.3901], ["Al", 0.0008, 0.2492, 0.3437], ["Ga", 0.2446, 0.9987, 0.3422], ["Al", 0.996, 0.7501, 0.3432], ["Ga", 0.2486, 0.4985, 0.3402], ["Al", 0.5003, 0.25, 0.3391], ["Ga", 0.7563, 0.0054, 0.3418], ["Al", 0.5006, 0.7507, 0.3411], ["Ga", 0.7544, 0.5067, 0.3421], ["As", 0.1246, 0.125, 0.2984], ["As", 0.3754, 0.375, 0.2984], ["As", 0.1246, 0.625, 0.2984], ["As", 0.3754, 0.875, 0.2984], ["As", 0.6246, 0.125, 0.2984], ["As", 0.8754, 0.375, 0.2984], ["As", 0.6246, 0.625, 0.2984], ["As", 0.8754, 0.875, 0.2984], ["Al", 0.0, 0.0, 0.2558], ["Ga", 0.25, 0.25, 0.2558], ["Al", 0.0, 0.5, 0.2558], ["Ga", 0.25, 0.75, 0.2558], ["Al", 0.5, 0.0, 0.2558], ["Ga", 0.75, 0.25, 0.2558], ["Al", 0.5, 0.5, 0.2558], ["Ga", 0.75, 0.75, 0.2558], ["As", 0.1246, 0.375, 0.2131], ["As", 0.3754, 0.125, 0.2131], ["As", 0.1246, 0.875, 0.2131], ["As", 0.3754, 0.625, 0.2131], ["As", 0.6246, 0.375, 0.2131], ["As", 0.8754, 0.125, 0.2131], ["As", 0.6246, 0.875, 0.2131], ["As", 0.8754, 0.625, 0.2131], ["Al", 0.0, 0.25, 0.1705], ["Ga", 0.25, 0.0, 0.1705], ["Al", 0.0, 0.75, 0.1705], ["Ga", 0.25, 0.5, 0.1705], ["Al", 0.5, 0.25, 0.1705], ["Ga", 0.75, 0.0, 0.1705], ["Al", 0.5, 0.75, 0.1705], ["Ga", 0.75, 0.5, 0.1705], ["As", 0.1246, 0.125, 0.1279], ["As", 0.3754, 0.375, 0.1279], ["As", 0.1246, 0.625, 0.1279], ["As", 0.3754, 0.875, 0.1279], ["As", 0.6246, 0.125, 0.1279], ["As", 0.8754, 0.375, 0.1279], ["As", 0.6246, 0.625, 0.1279], ["As", 0.8754, 0.875, 0.1279], ["Al", 0.996, 0.0027, 0.0848], ["Ga", 0.2447, 0.2513, 0.0855], ["Al", 0.0063, 0.4966, 0.083], ["Ga", 0.2561, 0.7402, 0.0852], ["Al", 0.5018, 0.9937, 0.0845], ["Ga", 0.7473, 0.2542, 0.0866], ["Al", 0.4954, 0.5076, 0.0853], ["Ga", 0.7513, 0.7495, 0.0813], ["As", 0.118, 0.3591, 0.0388], ["As", 0.3665, 0.1176, 0.0457], ["As", 0.1206, 0.8608, 0.0475], ["As", 0.3787, 0.6232, 0.0357], ["As", 0.6158, 0.3772, 0.047], ["As", 0.8706, 0.1357, 0.041], ["As", 0.6108, 0.8675, 0.0363], ["As", 0.879, 0.6148, 0.0385], ["Al", 0.9311, 0.2928, 0.9894], ["Ga", 0.2378, 0.9885, 0.0065], ["Al", 0.0105, 0.7444, 0.9983], ["Ga", 0.2837, 0.4468, 0.0005], ["Al", 0.4957, 0.2437, 0.0069], ["Ga", 0.7044, 0.0408, 0.0051], ["Al", 0.435, 0.7687, 0.9796], ["Ga", 0.732, 0.4917, 0.9994], ["O", 0.553, 0.0277, 0.8895], ["Nb", 0.5741, 0.9086, 0.7594], ["O", 0.4417, 0.6847, 0.518], ["Nb", 0.8866, 0.4505, 0.6107], ["O", 0.012, 0.2446, 0.5157], ["La", 0.719, 0.209, 0.9239], ["O", 0.068, 0.0627, 0.5677], ["Nb", 0.7115, 0.2455, 0.6484], ["O", 0.9214, 0.8521, 0.9756], ["O", 0.7757, 0.0172, 0.953], ["O", 0.8399, 0.6548, 0.8953], ["La", 0.3768, 0.7193, 0.8209], ["Nb", 0.3447, 0.3544, 0.6666], ["O", 0.9755, 0.4838, 0.4762], ["Nb", 0.5715, 0.5836, 0.5101], ["Nb", 0.8211, 0.7091, 0.8452], ["La", 0.6399, 0.2326, 0.7519], ["O", 0.9144, 0.4963, 0.6782], ["O", 0.3844, 0.3238, 0.8313], ["Nb", 0.0291, 0.4589, 0.8249], ["O", 0.5958, 0.0712, 0.8], ["O", 0.3476, 0.6873, 0.9433], ["O", 0.7074, 0.3804, 0.6149], ["O", 0.3601, 0.7989, 0.4514], ["Nb", 0.8066, 0.6466, 0.679], ["Nb", 0.218, 0.4643, 0.593], ["O", 0.834, 0.1554, 0.7785], ["Nb", 0.4876, 0.6134, 0.7189], ["La", 0.2673, 0.0529, 0.6123], ["O", 0.4666, 0.7086, 0.5976], ["O", 0.4276, 0.216, 0.7456], ["O", 0.9826, 0.9602, 0.9023], ["Nb", 0.5934, 0.0473, 0.5709], ["O", 0.3886, 0.3689, 0.4469], ["O", 0.6722, 0.1116, 0.6211], ["O", 0.8573, 0.8722, 0.4557], ["O", 0.5898, 0.2872, 0.6802], ["O", 0.2187, 0.8462, 0.7922], ["O", 0.0435, 0.4788, 0.5991], ["O", 0.7925, 0.3539, 0.974], ["Nb", 0.2636, 0.7542, 0.6628], ["O", 0.7311, 0.8449, 0.8638], ["Nb", 0.1994, 0.9181, 0.741], ["O", 0.2732, 0.1257, 0.5424], ["O", 0.3441, 0.877, 0.5319], ["O", 0.8877, 0.5418, 0.8149], ["O", 0.3643, 0.1034, 0.9323], ["O", 0.6521, 0.3823, 0.809], ["Nb", 0.7381, 0.528, 0.7747], ["La", 0.8704, 0.984, 0.7117], ["O", 0.8233, 0.3883, 0.7488], ["O", 0.4618, 0.0064, 0.4707], ["O", 0.7003, 0.636, 0.5384], ["O", 0.0454, 0.9602, 0.7425], ["La", 0.3441, 0.2929, 0.9132], ["O", 0.1561, 0.4954, 0.7966], ["O", 0.2313, 0.3732, 0.5494], ["O", 0.4593, 0.0161, 0.5998], ["La", 0.1107, 0.8865, 0.8518], ["O", 0.0945, 0.6838, 0.9584], ["O", 0.9369, 0.1875, 0.9465], ["O", 0.0258, 0.2998, 0.8106], ["O", 0.3666, 0.1833, 0.6653], ["O", 0.2065, 0.6829, 0.8723], ["O", 0.8881, 0.2867, 0.8745], ["O", 0.6227, 0.775, 0.4723], ["O", 0.5552, 0.3313, 0.8928], ["Nb", 0.3941, 0.0799, 0.7152], ["O", 0.7934, 0.3092, 0.4709], ["O", 0.2279, 0.6109, 0.6432], ["O", 0.5298, 0.8345, 0.9413], ["O", 0.0184, 0.3919, 0.9586], ["O", 0.2431, 0.6138, 0.5626], ["Nb", 0.3401, 0.7449, 0.5674], ["O", 0.3837, 0.6119, 0.76], ["O", 0.5398, 0.8621, 0.8162], ["O", 0.1387, 0.6419, 0.445], ["La", 0.3992, 0.2864, 0.5151], ["O", 0.8504, 0.7977, 0.6782], ["O", 0.9251, 0.018, 0.6424], ["O", 0.3829, 0.432, 0.6111], ["O", 0.4564, 0.4913, 0.6794], ["O", 0.6013, 0.503, 0.7452], ["Nb", 0.6414, 0.9843, 0.8453], ["O", 0.1112, 0.0277, 0.9727], ["Nb", 0.4145, 0.9546, 0.9206], ["Nb", 0.4618, 0.8534, 0.4891], ["La", 0.733, 0.7725, 0.9443], ["La", 0.5653, 0.5358, 0.6156], ["O", 0.5833, 0.5252, 0.4583], ["Nb", 0.915, 0.3407, 0.7039], ["Nb", 0.0214, 0.3213, 0.9092], ["O", 0.2544, 0.8372, 0.6099], ["O", 0.5196, 0.4579, 0.54], ["Nb", 0.1338, 0.1277, 0.5115], ["O", 0.2409, 0.0912, 0.7458], ["O", 0.343, 0.9004, 0.9738], ["O", 0.6903, 0.6413, 0.8131], ["O", 0.5995, 0.1555, 0.9811], ["O", 0.8518, 0.4162, 0.5546], ["O", 0.8127, 0.5958, 0.6199], ["O", 0.3269, 0.8976, 0.8795], ["Nb", 0.2115, 0.6245, 0.9248], ["O", 0.0228, 0.0618, 0.8269], ["O", 0.2467, 0.468, 0.9416], ["Nb", 0.9056, 0.3648, 0.5043], ["O", 0.811, 0.6256, 0.7373], ["O", 0.6454, 0.632, 0.6752], ["O", 0.1688, 0.7758, 0.7084], ["O", 0.8012, 0.2006, 0.699], ["O", 0.4118, 0.7301, 0.6825], ["O", 0.7363, 0.9191, 0.7596], ["O", 0.5701, 0.7554, 0.7401], ["Nb", 0.9592, 0.0069, 0.9524], ["Nb", 0.5208, 0.4039, 0.8436], ["O", 0.051, 0.2942, 0.7233], ["O", 0.4687, 0.5542, 0.8512], ["O", 0.6702, 0.607, 0.9684], ["O", 0.0674, 0.4669, 0.8803], ["O", 0.1506, 0.2346, 0.8987], ["O", 0.6209, 0.154, 0.4425], ["O", 0.7725, 0.0906, 0.8571], ["O", 0.8946, 0.3027, 0.6426], ["O", 0.2789, 0.9635, 0.6823], ["O", 0.5902, 0.9103, 0.5371], ["O", 0.9573, 0.7767, 0.828], ["O", 0.3965, 0.9319, 0.7484], ["O", 0.7841, 0.0224, 0.5599], ["O", 0.2014, 0.3456, 0.6379], ["La", 0.2328, 0.2901, 0.7708], ["Nb", 0.9058, 0.1666, 0.8265], ["O", 0.9296, 0.8403, 0.5743], ["Nb", 0.9272, 0.9936, 0.5883], ["O", 0.3966, 0.3352, 0.9807], ["O", 0.5642, 0.0423, 0.7173], ["O", 0.0617, 0.0113, 0.4794], ["La", 0.7758, 0.8257, 0.5237], ["O", 0.2767, 0.3863, 0.7141], ["O", 0.2189, 0.2124, 0.4719], ["O", 0.5536, 0.1751, 0.5424]]}, "structure_after_r2scan": {"lattice_angstrom": [[11.347, 0.0, 0.0], [0.0, 11.347, 0.0], [0.0, 0.0, 33.276]], "sites_fractional": [["Al", 0.9802, 0.9588, 0.4375], ["Ga", 0.27, 0.2804, 0.4201], ["Al", 0.0339, 0.5468, 0.4307], ["Ga", 0.2461, 0.7306, 0.4196], ["Al", 0.5221, 0.0558, 0.4258], ["Ga", 0.7323, 0.2386, 0.4232], ["Al", 0.4899, 0.4665, 0.4206], ["Ga", 0.7423, 0.7866, 0.4255], ["As", 0.1172, 0.3884, 0.3858], ["As", 0.3701, 0.1305, 0.3813], ["As", 0.1217, 0.8763, 0.3864], ["As", 0.383, 0.6152, 0.3808], ["As", 0.6324, 0.3716, 0.378], ["As", 0.8836, 0.1161, 0.3907], ["As", 0.6149, 0.8973, 0.3829], ["As", 0.8675, 0.6338, 0.3898], ["Al", 0.9992, 0.2484, 0.3438], ["Ga", 0.2452, 0.9982, 0.3414], ["Al", 0.9975, 0.7509, 0.343], ["Ga", 0.2493, 0.4991, 0.3398], ["Al", 0.5002, 0.2493, 0.3389], ["Ga", 0.7565, 0.0059, 0.3414], ["Al", 0.5014, 0.7522, 0.3412], ["Ga", 0.7555, 0.5069, 0.3412], ["As", 0.1246, 0.125, 0.2984], ["As", 0.3754, 0.375, 0.2984], ["As", 0.1246, 0.625, 0.2984], ["As", 0.3754, 0.875, 0.2984], ["As", 0.6246, 0.125, 0.2984], ["As", 0.8754, 0.375, 0.2984], ["As", 0.6246, 0.625, 0.2984], ["As", 0.8754, 0.875, 0.2984], ["Al", 0.0, 0.0, 0.2558], ["Ga", 0.25, 0.25, 0.2558], ["Al", 0.0, 0.5, 0.2558], ["Ga", 0.25, 0.75, 0.2558], ["Al", 0.5, 0.0, 0.2558], ["Ga", 0.75, 0.25, 0.2558], ["Al", 0.5, 0.5, 0.2558], ["Ga", 0.75, 0.75, 0.2558], ["As", 0.1246, 0.375, 0.2131], ["As", 0.3754, 0.125, 0.2131], ["As", 0.1246, 0.875, 0.2131], ["As", 0.3754, 0.625, 0.2131], ["As", 0.6246, 0.375, 0.2131], ["As", 0.8754, 0.125, 0.2131], ["As", 0.6246, 0.875, 0.2131], ["As", 0.8754, 0.625, 0.2131], ["Al", 0.0, 0.25, 0.1705], ["Ga", 0.25, 0.0, 0.1705], ["Al", 0.0, 0.75, 0.1705], ["Ga", 0.25, 0.5, 0.1705], ["Al", 0.5, 0.25, 0.1705], ["Ga", 0.75, 0.0, 0.1705], ["Al", 0.5, 0.75, 0.1705], ["Ga", 0.75, 0.5, 0.1705], ["As", 0.1246, 0.125, 0.1279], ["As", 0.3754, 0.375, 0.1279], ["As", 0.1246, 0.625, 0.1279], ["As", 0.3754, 0.875, 0.1279], ["As", 0.6246, 0.125, 0.1279], ["As", 0.8754, 0.375, 0.1279], ["As", 0.6246, 0.625, 0.1279], ["As", 0.8754, 0.875, 0.1279], ["Al", 0.9972, 0.0019, 0.0848], ["Ga", 0.2458, 0.2505, 0.0859], ["Al", 0.0077, 0.4956, 0.0832], ["Ga", 0.259, 0.7378, 0.086], ["Al", 0.5021, 0.9938, 0.0848], ["Ga", 0.7498, 0.2522, 0.0866], ["Al", 0.4975, 0.5055, 0.0853], ["Ga", 0.7531, 0.7476, 0.0815], ["As", 0.1212, 0.3601, 0.0386], ["As", 0.3698, 0.1196, 0.0459], ["As", 0.1241, 0.86, 0.0487], ["As", 0.3824, 0.6249, 0.0365], ["As", 0.6201, 0.3757, 0.0469], ["As", 0.8752, 0.1356, 0.0409], ["As", 0.6136, 0.8672, 0.0365], ["As", 0.8839, 0.6156, 0.0381], ["Al", 0.9411, 0.2925, 0.9894], ["Ga", 0.2422, 0.9878, 0.0084], ["Al", 0.0205, 0.7449, 0.9983], ["Ga", 0.2893, 0.4499, 0.0015], ["Al", 0.5011, 0.242, 0.0066], ["Ga", 0.7111, 0.0394, 0.0048], ["Al", 0.4515, 0.7765, 0.9828], ["Ga", 0.7382, 0.4892, 0.9996], ["O", 0.562, 0.0265, 0.8887], ["Nb", 0.5784, 0.9047, 0.7597], ["O", 0.4492, 0.679, 0.5188], ["Nb", 0.8993, 0.4411, 0.6095], ["O", 0.0259, 0.2432, 0.5143], ["La", 0.7293, 0.2079, 0.9245], ["O", 0.0828, 0.0558, 0.5657], ["Nb", 0.7324, 0.234, 0.6472], ["O", 0.9269, 0.8484, 0.9753], ["O", 0.7839, 0.0155, 0.9527], ["O", 0.8408, 0.64, 0.8961], ["La", 0.3979, 0.703, 0.811], ["Nb", 0.3523, 0.3513, 0.6621], ["O", 0.9769, 0.4809, 0.4748], ["Nb", 0.5769, 0.5762, 0.5087], ["Nb", 0.8327, 0.6956, 0.8463], ["La", 0.658, 0.2241, 0.7509], ["O", 0.9237, 0.4843, 0.6763], ["O", 0.3968, 0.3211, 0.8295], ["Nb", 0.0386, 0.4464, 0.8238], ["O", 0.6216, 0.0505, 0.7964], ["O", 0.3694, 0.6919, 0.9459], ["O", 0.7201, 0.3686, 0.6135], ["O", 0.3647, 0.7964, 0.4525], ["Nb", 0.8206, 0.6363, 0.6781], ["Nb", 0.2315, 0.4535, 0.5867], ["O", 0.8476, 0.1393, 0.7779], ["Nb", 0.4971, 0.5975, 0.7184], ["La", 0.2801, 0.0525, 0.6107], ["O", 0.4715, 0.7002, 0.5987], ["O", 0.4423, 0.2246, 0.743], ["O", 0.9976, 0.9547, 0.9026], ["Nb", 0.6072, 0.0371, 0.572], ["O", 0.3917, 0.3691, 0.4444], ["O", 0.6872, 0.0964, 0.6227], ["O", 0.8614, 0.87, 0.4556], ["O", 0.6209, 0.281, 0.6817], ["O", 0.2352, 0.8432, 0.7907], ["O", 0.0547, 0.4668, 0.5962], ["O", 0.8024, 0.3533, 0.9735], ["Nb", 0.2737, 0.7391, 0.6619], ["O", 0.7431, 0.8369, 0.8637], ["Nb", 0.2135, 0.9216, 0.7405], ["O", 0.2872, 0.1238, 0.5405], ["O", 0.3544, 0.873, 0.5331], ["O", 0.8952, 0.5304, 0.8157], ["O", 0.3882, 0.1148, 0.9373], ["O", 0.6651, 0.3755, 0.8075], ["Nb", 0.7535, 0.5195, 0.7743], ["La", 0.8865, 0.9717, 0.7082], ["O", 0.8402, 0.3781, 0.7483], ["O", 0.4692, 0.0031, 0.472], ["O", 0.7033, 0.628, 0.5389], ["O", 0.0597, 0.9635, 0.7418], ["La", 0.3551, 0.299, 0.9149], ["O", 0.1639, 0.4906, 0.7958], ["O", 0.2541, 0.3702, 0.5425], ["O", 0.4713, 0.0082, 0.6002], ["La", 0.1304, 0.8758, 0.8534], ["O", 0.1122, 0.6921, 0.9589], ["O", 0.9457, 0.185, 0.9463], ["O", 0.0418, 0.2871, 0.8092], ["O", 0.3902, 0.1851, 0.6626], ["O", 0.2283, 0.6823, 0.8731], ["O", 0.902, 0.277, 0.8729], ["O", 0.6279, 0.7699, 0.4721], ["O", 0.5658, 0.3297, 0.8922], ["Nb", 0.4062, 0.0849, 0.7137], ["O", 0.7983, 0.3017, 0.4715], ["O", 0.2312, 0.5968, 0.6455], ["O", 0.5428, 0.8441, 0.9431], ["O", 0.0301, 0.3876, 0.9575], ["O", 0.2461, 0.6121, 0.5625], ["Nb", 0.3481, 0.7399, 0.5674], ["O", 0.3883, 0.5648, 0.7566], ["O", 0.5486, 0.8584, 0.8177], ["O", 0.1393, 0.6426, 0.4457], ["La", 0.4238, 0.2651, 0.5074], ["O", 0.876, 0.7825, 0.6752], ["O", 0.9465, 0.0023, 0.6403], ["O", 0.3918, 0.438, 0.6085], ["O", 0.4724, 0.478, 0.6769], ["O", 0.6198, 0.4954, 0.7429], ["Nb", 0.6541, 0.974, 0.8471], ["O", 0.1155, 0.0258, 0.9742], ["Nb", 0.4242, 0.9629, 0.9243], ["Nb", 0.4703, 0.848, 0.4891], ["La", 0.7396, 0.767, 0.9455], ["La", 0.5829, 0.5314, 0.6137], ["O", 0.5877, 0.5246, 0.4562], ["Nb", 0.9308, 0.3292, 0.7033], ["Nb", 0.0331, 0.3124, 0.9092], ["O", 0.2645, 0.83, 0.6114], ["O", 0.5288, 0.4461, 0.5366], ["Nb", 0.1461, 0.1243, 0.5097], ["O", 0.261, 0.0925, 0.7487], ["O", 0.3539, 0.9043, 0.9766], ["O", 0.7038, 0.6362, 0.811], ["O", 0.6083, 0.1558, 0.9812], ["O", 0.8608, 0.4095, 0.5536], ["O", 0.8212, 0.5855, 0.6189], ["O", 0.3254, 0.9157, 0.8851], ["Nb", 0.233, 0.633, 0.9266], ["O", 0.0338, 0.047, 0.8272], ["O", 0.2577, 0.4742, 0.9421], ["Nb", 0.9137, 0.3594, 0.503], ["O", 0.8286, 0.6144, 0.7363], ["O", 0.6577, 0.6308, 0.6759], ["O", 0.1837, 0.7816, 0.7069], ["O", 0.8251, 0.1864, 0.6977], ["O", 0.4221, 0.7162, 0.683], ["O", 0.7316, 0.8872, 0.7443], ["O", 0.5427, 0.7364, 0.7517], ["Nb", 0.9669, 0.0032, 0.9521], ["Nb", 0.5338, 0.399, 0.8424], ["O", 0.0673, 0.2859, 0.7224], ["O", 0.4843, 0.5507, 0.8486], ["O", 0.6716, 0.6044, 0.969], ["O", 0.0785, 0.4556, 0.8781], ["O", 0.1658, 0.2291, 0.9004], ["O", 0.6036, 0.1694, 0.4452], ["O", 0.7827, 0.0835, 0.8561], ["O", 0.9103, 0.2923, 0.6405], ["O", 0.2894, 0.9806, 0.6826], ["O", 0.6001, 0.9017, 0.5378], ["O", 0.9728, 0.7593, 0.8319], ["O", 0.4099, 0.9297, 0.7456], ["O", 0.7976, 0.01, 0.5601], ["O", 0.2179, 0.3245, 0.6289], ["La", 0.2529, 0.2992, 0.7689], ["Nb", 0.9207, 0.1548, 0.8258], ["O", 0.948, 0.8296, 0.5703], ["Nb", 0.9447, 0.9815, 0.5859], ["O", 0.4026, 0.3385, 0.9819], ["O", 0.5721, 0.0436, 0.7174], ["O", 0.0678, 0.0095, 0.4786], ["La", 0.7857, 0.8162, 0.523], ["O", 0.2754, 0.3842, 0.7074], ["O", 0.2302, 0.2043, 0.4694], ["O", 0.5724, 0.1664, 0.544]]}, "definitions": "The barrier for holes is the channel's valence edge less the insulator's, and that for electrons is the insulator's conduction edge less the channel's. By our own rule, the glass's valence edge passes over one filled level for every 20 anions, which in oxides usually puts it 0.2 to 0.7 eV under the highest, and with nitrogen can put it further. Its conduction edge passes over up to as many empty levels that are spread over fewer than ten atoms.", "run_times": ["r²SCAN and HSE06 on the channel's crystal in our DFT code (8 atoms): 41 s on 16 vCPUs (AMD EPYC).", "melt, quench and vibrations of the glass with PET-MAD, 6 runs (96 atoms): 1,632 to 2,655 s each on 4 vCPUs (AMD EPYC).", "r²SCAN relaxation of the glass in our DFT code, 6 runs (96 atoms): 173 to 681 s each on 16 vCPUs (AMD EPYC, Intel Xeon).", "levels of the glass in our DFT code, once with HSE06 and twice with dielectric-dependent PBE0, 6 runs (96 atoms): 316 to 1,322 s each on 16 vCPUs (AMD EPYC, Intel Xeon).", "melt and quench of the insulator on the channel with PET-MAD, 10 runs (228 atoms): 443 to 1,061 s each on 16 vCPUs (AMD EPYC, Intel Xeon).", "r²SCAN relaxation of the stack in our DFT code, 10 runs (228 atoms): 332 to 730 s each on 16 vCPUs (Intel Xeon)."]}